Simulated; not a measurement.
{"formula": "CsKCdCl4", "space_group": "P2_1/m", "property": "refractive index and optical absorption", "method": {"name": "r²SCAN+rVV10 by independent particles, moved to HSE06's gap, without excitons, local fields, phonons or spin–orbit coupling", "program": "dft", "known_error": "In our tests on 54 crystals with direct gaps over 1.2 eV, it missed the refractive index measured below the gap by 3% on average, while Abbe numbers were about a quarter too high, and absorption near the edge was often only half the measured."}, "notes": ["The onsets rest on HSE06's gap, which is too narrow in such halides, and leave out excitons, which lower a real edge and so take back part of that error. In our tests on five, that gap lay from 1.5 eV under the measured edge of absorption to 0.3 above it.", "The remaining notes are on the crystal's structure and ground state.", "The gap of a halide in r²SCAN+rVV10 is typically 25 to 35% too narrow, by our tests."], "structure": {"cell": {"a": 7.28, "b": 7.14, "c": 9.303, "beta": 108.28}, "sites": [["Cs", "2e", 0.2444, 0.25, 0.4421], ["K", "2e", 0.2769, 0.25, 0.9421], ["Cd", "2e", 0.7313, 0.25, 0.8221], ["Cl", "2e", 0.9118, 0.25, 0.6384], ["Cl", "2e", 0.942, 0.25, 0.085], ["Cl", "4f", 0.5054, 0.0097, 0.2295]], "relaxed_in": "r²SCAN+rVV10", "starting_structure": "a calculated one from the Alexandria database"}, "values": {"refractive_index_at_long_wavelengths": 1.63, "electronic_permittivity": 2.66, "refractive_index_at_589_nm": 1.65, "refractive_index_at_589_nm_by_polarisation": {"along b": 1.64, "along a": 1.66, "perpendicular to the ab plane": 1.66}, "birefringence_at_long_wavelengths": 0.024, "birefringence_at_589_nm": 0.025, "abbe_number": 42, "onset_of_direct_absorption_at_1_per_μm_eV": 5.34, "onset_above_band_gap_eV": 0.07, "onset_of_direct_absorption_at_10_per_μm_eV": 6.0, "direct_absorption_at_589_nm_per_μm": 0, "efficiency_of_an_ideal_solar_cell_0.5_μm_thick_by_direct_absorption_percent": 0.0}, "ground_state": {"method": "r²SCAN+rVV10", "program": "dft", "energy_above_hull_meV_per_atom": 63, "magnetic_order": "none"}, "notes_on_the_results": {"notes": ["Every transition is moved up by 0.84 eV, which makes the least direct gap 5.27 eV, as in HSE06. That is also its band gap.", "The transition across r²SCAN+rVV10's least direct gap, at Γ, is allowed: its Kane energy 2|p|²/m is 1.49 eV, as a mean over polarisations.", "Some polarisation reaches 1 per μm at 5.28 eV, and at 5.72 eV all of them do, a spread of 0.43 eV. The first polarisation lies along b and the last at 39° from c, 90° apart.", "Up to 12 eV, the mean ε₂, smoothed by 0.1 eV, has peaks of 2.0 at 6.9 eV, 3.5 at 8.6 eV and 3.2 at 9.6 eV."]}, "run_times": {"this_property": ["HSE06 single point with band energies (14 atoms, 18 k-points, bands at 4 k-points): 17 s on 16 vCPUs (Intel Xeon).", "r²SCAN+rVV10 single point with independent-particle optics (14 atoms, 36 k-points, 18-point k-mesh for the optics, 146 bands, k·p interpolation between the k-points): 88 s on 4 vCPUs (Intel Xeon).", "r²SCAN+rVV10 single point with independent-particle optics (14 atoms, 36 k-points, 1 k-point for the optics, 38 empty bands): 41 s on 4 vCPUs (Intel Xeon).", "Together these used 13 vCPU-minutes."]}}